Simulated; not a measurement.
{"formula": "NbOBr2Cl", "space_group": "C2", "property": "orbital make-up of the electronic states", "method": {"name": "r²SCAN+rVV10, with Löwdin's projections of the states", "program": "our DFT code", "known_error": "In our tests on 61 crystals, our DFT code and VASP agreed within 0.05 eV on a centre and 1 point on a share nine times in ten, but another choice of orbitals often changes a share by 10 to 60% of itself, and typically moves a centre by 0.1 eV, or by 0.3 for an early metal's d and 0.7 for a metal's p."}, "notes": ["Our DFT code projects the states on free atoms' orbitals, made orthogonal by Löwdin's method, and our own script averages over energy, so counts and shares are approximate.", "A shell's centre is the mean energy of the middle 80% of its filled states, over all its element's atoms, and its marks are the means around their 10% and 90% points. Its count includes its share of the bonds, so a formally empty shell has one too.", "What a shell has below the lowest energy that is counted, as in the 2s bands of N, O and F, is left out, so its count can be short.", "Energies are from the valence-band top, and states are counted down to −12 eV. A shell may have gaps between its marks, so its centre is a mean and needn't be a level. Weight in a distant band can pull a mark far out, and the centre too.", "The shares of the highest filled and the lowest empty state are means over any states that are degenerate with them. Those within 0.3 eV can differ, since a flatter band nearby can outweigh that state.", "The rest of the states lies in shells that aren't named, such as most elements' outer s, or in no orbital, as between the atoms. Most metals' empty p shells aren't projected on, so their neighbours' counts and shares take in part of that weight.", "These states are calculated without spin–orbit coupling, which would split Br 4p.", "The remaining notes are on the crystal's structure and ground state.", "The gap of a halide in r²SCAN+rVV10 is typically 25 to 35% too narrow, by our tests."], "structure": {"cell": {"a": 12.923, "b": 3.888, "c": 11.196, "beta": 117.55}, "sites": [["Nb", "4c", 0.1232, 0, 0.1997], ["O", "4c", 0.1126, 0.5435, 0.1837], ["Br", "4c", 0.1095, 0.0598, 0.9517], ["Br", "4c", 0.0993, 0.0513, 0.4024], ["Cl", "4c", 0.1787, 0.5524, 0.7145]], "relaxed_in": "r²SCAN+rVV10", "starting_structure": "a calculated one from the Open Quantum Materials Database"}, "values": {"filled_shells": {"Nb 4d": {"electrons_per_atom": 2.9, "centre_eV": -3.2, "lower_mark_eV": -4.7, "upper_mark_eV": -1.3}, "O 2p": {"electrons_per_atom": 4.7, "centre_eV": -3.15, "lower_mark_eV": -5.1, "upper_mark_eV": -1.0}, "Br 4p": {"electrons_per_atom": 5.2, "centre_eV": -1.43, "lower_mark_eV": -3.3, "upper_mark_eV": -0.4}, "Cl 3p": {"electrons_per_atom": 5.3, "centre_eV": -2.06, "lower_mark_eV": -3.5, "upper_mark_eV": -0.8}}, "shares_within_0.3_eV_of_the_valence_band_top_percent": {"Br 4p": 88, "O 2p": 6, "Cl 3p": 4, "Nb 4d": 2, "the rest": 1}, "shares_within_0.3_eV_of_the_conduction_band_bottom_percent": {"Nb 4d": 70, "Br 4p": 15, "Cl 3p": 11, "the rest": 3}, "shares_of_the_highest_filled_state_percent": {"Br 4p": 96, "Nb 4d": 2, "Cl 3p": 2}, "shares_of_the_lowest_empty_state_percent": {"Nb 4d": 76, "Br 4p": 11, "Cl 3p": 9, "the rest": 3}}, "ground_state": {"method": "r²SCAN+rVV10", "program": "our DFT code", "energy_above_hull_meV_per_atom": 1, "magnetic_order": "none"}, "run_times": {"this_property": ["Our DFT code, r²SCAN+rVV10 single point with density of states (10 atoms, 7×7×7 k-mesh, 15×15×15 k-mesh for the density of states): 3.2 min on 16 vCPUs (Intel Xeon)."]}}